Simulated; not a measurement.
{"material": "amorphous Dy₀.₆Hf₀.₄O₁.₇ on SiGe₃", "family": "amorphous insulators on silicon, germanium and other cubic channels", "design": {"channel": "SiGe3", "host": "Dy", "guest": "Hf", "share": 0.4, "nitrogen": 0}, "what": "one cell of amorphous Dy₀.₆Hf₀.₄O₁.₇", "formula": "Dy22Hf15O63", "method": "Quenched from the melt with the learned potential PET-MAD, which also gave the vibrations, and relaxed with its cell in r²SCAN (our DFT code). The gap with vibrations is from one snapshot, so its difference from the gap at rest is noisy. A gap is at Γ. It passes over one filled level for every 20 anions, and up to as many empty ones that are spread over fewer than ten atoms. The optical permittivity is from r²SCAN in VASP.", "check_against_measurements": {"summary": "This method failed its check, against internal photoemission from one group on 12 channels and photoemission from seven groups on silicon. Between channels, a change in the insulator's conduction edge over the channel's valence edge was 0.68 eV off (root mean square), where 0.5 was allowed and predicting no change gives 0.70. A change of insulator was 0.69 eV off for electrons, against 0.64, and 0.87 for holes, against 0.92. Without silica, both were about twice as far off as predicting no change. Against internal photoemission, the conduction edges of insulators other than silica lay 0.5 eV too low on silicon, on average, and 0.5 eV too high on germanium. Barriers for holes were 0.7 eV too high on average, and Al₂O₃'s and HfO₂'s on silicon 0.9 to 2.3 eV too high. Nine of the alloy channels weren't compared, SiGe among them. The channel's gap, which the barrier for electrons subtracts, is unchecked, as are the density, the permittivity and the bonds.", "properties": {}}, "known_limit": "Where our DFT code holds a lanthanide's 4f shell in the core, it uses pslibrary's PAW files with an added f projector. That projector was set by agreement with VASP, so a repeat in VASP isn't wholly independent.", "caveats": ["The learned potential treated Dy as Y. DFT has Dy with its 4f shell in the core, so the edges leave out any 4f levels.", "By our own rule, a cell is partly crystallised if its cations' strongest Bragg peak is over half a perfect crystal's. Glassy ones have 0.15 to 0.4 of it, and some lie between.", "The hybrid's gaps of these glasses can miss those of real films by about 2 eV either way. Silica's is 9.9 eV against a measured 8.9 (Afanas'ev and Stesmans, 2000)."], "quench_ps": 13.8, "partly_crystallised": false, "density_g_cm3": 8.312, "optical_permittivity_zz": 3.825, "gap_ev": {"r2scan": 4.505, "hse06": 5.536, "dielectric_dependent_pbe0": 6.381, "dielectric_dependent_pbe0_with_vibrations": 6.207}, "cations": {"Dy": {"anions_around": 6.455, "median_bond_angstrom": 2.291}, "Hf": {"anions_around": 5.733, "median_bond_angstrom": 2.09}}, "largest_force_left_ev_angstrom": 0.055, "structure_from_learned_potential": {"lattice_angstrom": [[11.333, 0.0, 0.0], [0.0, 11.333, 0.0], [0.0, 0.0, 11.333]], "sites_fractional": [["O", 0.1856, 0.9098, 0.3842], ["Dy", 0.9648, 0.2727, 0.4419], ["Dy", 0.0412, 0.0137, 0.7348], ["O", 0.2798, 0.3781, 0.4489], ["Dy", 0.7795, 0.9215, 0.0493], ["O", 0.779, 0.3085, 0.4326], ["O", 0.5398, 0.4063, 0.4705], ["Dy", 0.4255, 0.5047, 0.3359], ["O", 0.1777, 0.0169, 0.1726], ["Hf", 0.6525, 0.3022, 0.5737], ["Dy", 0.9456, 0.4208, 0.0135], ["O", 0.1021, 0.0259, 0.9281], ["O", 0.7953, 0.2008, 0.6524], ["O", 0.4244, 0.5327, 0.7692], ["O", 0.8204, 0.3444, 0.8627], ["Dy", 0.2279, 0.2088, 0.555], ["O", 0.0139, 0.6422, 0.5301], ["O", 0.6287, 0.9696, 0.1674], ["Dy", 0.1519, 0.523, 0.4659], ["O", 0.5971, 0.52, 0.9656], ["O", 0.8058, 0.5824, 0.3849], ["Dy", 0.7183, 0.1607, 0.8446], ["O", 0.0479, 0.4179, 0.3345], ["O", 0.6473, 0.7434, 0.2627], ["O", 0.7506, 0.7118, 0.5668], ["O", 0.3502, 0.1816, 0.213], ["O", 0.4081, 0.9377, 0.0759], ["O", 0.4811, 0.9876, 0.7165], ["O", 0.15, 0.7885, 0.0427], ["Hf", 0.7885, 0.0578, 0.5298], ["Hf", 0.075, 0.6641, 0.7037], ["Hf", 0.4855, 0.6465, 0.8829], ["O", 0.3093, 0.4506, 0.1938], ["O", 0.1986, 0.5452, 0.6616], ["O", 0.0389, 0.1877, 0.6167], ["O", 0.9341, 0.142, 0.8342], ["Hf", 0.2991, 0.7739, 0.3946], ["O", 0.3522, 0.5724, 0.9878], ["Dy", 0.7779, 0.8067, 0.7439], ["O", 0.6372, 0.6861, 0.7975], ["O", 0.3423, 0.6131, 0.4721], ["O", 0.5939, 0.2904, 0.1549], ["O", 0.7963, 0.1171, 0.0152], ["Hf", 0.755, 0.7688, 0.4013], ["Dy", 0.5198, 0.1237, 0.1307], ["O", 0.9138, 0.8055, 0.3483], ["Hf", 0.2264, 0.9457, 0.0229], ["Dy", 0.2419, 0.4546, 0.8443], ["Dy", 0.6983, 0.3917, 0.2814], ["O", 0.3989, 0.7962, 0.8372], ["Hf", 0.9506, 0.2983, 0.735], ["Hf", 0.2866, 0.0545, 0.3192], ["O", 0.6244, 0.1348, 0.5124], ["Dy", 0.236, 0.6307, 0.13], ["O", 0.0634, 0.3658, 0.8504], ["O", 0.5688, 0.5188, 0.2132], ["Hf", 0.9754, 0.1194, 0.015], ["Hf", 0.5056, 0.9336, 0.9029], ["O", 0.5368, 0.1139, 0.9384], ["O", 0.8937, 0.6318, 0.7262], ["O", 0.0552, 0.5632, 0.1014], ["O", 0.9683, 0.4105, 0.5871], ["Hf", 0.9846, 0.7078, 0.983], ["Dy", 0.3938, 0.461, 0.6024], ["O", 0.1434, 0.1671, 0.3673], ["O", 0.7313, 0.4539, 0.6376], ["Dy", 0.9629, 0.6136, 0.2686], ["O", 0.3039, 0.3175, 0.6965], ["Dy", 0.4639, 0.4132, 0.0622], ["Dy", 0.5027, 0.9854, 0.5153], ["O", 0.8268, 0.4731, 0.1677], ["Dy", 0.184, 0.3065, 0.2308], ["Dy", 0.0159, 0.9626, 0.3012], ["Dy", 0.3993, 0.1863, 0.8084], ["O", 0.5668, 0.7726, 0.0226], ["O", 0.3509, 0.3157, 0.9416], ["O", 0.6865, 0.9199, 0.4687], ["O", 0.9444, 0.9864, 0.1262], ["Dy", 0.7308, 0.5148, 0.8196], ["O", 0.1609, 0.6642, 0.3202], ["O", 0.3643, 0.1082, 0.4688], ["Hf", 0.513, 0.8333, 0.1889], ["O", 0.6838, 0.9443, 0.8671], ["O", 0.909, 0.8365, 0.8914], ["O", 0.8699, 0.7372, 0.1226], ["O", 0.1407, 0.8294, 0.7161], ["Dy", 0.7064, 0.6183, 0.1029], ["O", 0.3616, 0.8437, 0.5535], ["O", 0.8502, 0.5834, 0.9548], ["O", 0.4206, 0.9195, 0.3294], ["O", 0.0358, 0.2623, 0.1001], ["Hf", 0.3107, 0.9024, 0.7128], ["O", 0.2304, 0.056, 0.6802], ["O", 0.3845, 0.7076, 0.2454], ["Hf", 0.8525, 0.56, 0.5588], ["O", 0.3292, 0.0045, 0.881], ["O", 0.097, 0.6146, 0.8714], ["O", 0.9035, 0.0844, 0.405], ["O", 0.5685, 0.2678, 0.7293], ["O", 0.87, 0.9548, 0.6473]]}, "structure_after_r2scan": {"lattice_angstrom": [[11.184, -0.167, 0.015], [-0.167, 11.325, -0.052], [0.015, -0.052, 11.455]], "sites_fractional": [["O", 0.1848, 0.9072, 0.367], ["Dy", 0.9632, 0.2727, 0.4474], ["Dy", 0.0438, 0.018, 0.7353], ["O", 0.2792, 0.3787, 0.4508], ["Dy", 0.778, 0.9177, 0.0457], ["O", 0.7783, 0.3143, 0.4343], ["O", 0.5386, 0.4064, 0.4724], ["Dy", 0.4213, 0.5001, 0.3384], ["O", 0.1777, 0.0317, 0.1663], ["Hf", 0.6506, 0.3014, 0.5724], ["Dy", 0.941, 0.4189, 0.0146], ["O", 0.0995, 0.0223, 0.9267], ["O", 0.7982, 0.2025, 0.6491], ["O", 0.4281, 0.5327, 0.7716], ["O", 0.8188, 0.3431, 0.8606], ["Dy", 0.232, 0.2092, 0.5528], ["O", 0.016, 0.644, 0.5336], ["O", 0.6325, 0.9728, 0.1683], ["Dy", 0.1484, 0.5214, 0.4667], ["O", 0.5943, 0.5196, 0.9683], ["O", 0.8034, 0.5825, 0.3861], ["Dy", 0.7197, 0.1572, 0.8399], ["O", 0.048, 0.41, 0.335], ["O", 0.6472, 0.7453, 0.2623], ["O", 0.7528, 0.7111, 0.5684], ["O", 0.3608, 0.1839, 0.2138], ["O", 0.4092, 0.9366, 0.0743], ["O", 0.4833, 0.9847, 0.7151], ["O", 0.1514, 0.7895, 0.0484], ["Hf", 0.7873, 0.0541, 0.5333], ["Hf", 0.0763, 0.6619, 0.7067], ["Hf", 0.4857, 0.6474, 0.8872], ["O", 0.3058, 0.4477, 0.1936], ["O", 0.2013, 0.5463, 0.662], ["O", 0.043, 0.1895, 0.6191], ["O", 0.9362, 0.1445, 0.8333], ["Hf", 0.2963, 0.7736, 0.3898], ["O", 0.3507, 0.5678, 0.9885], ["Dy", 0.7803, 0.8051, 0.7454], ["O", 0.6389, 0.6837, 0.8007], ["O", 0.3419, 0.6151, 0.4693], ["O", 0.6013, 0.2952, 0.1495], ["O", 0.7957, 0.1136, 0.0108], ["Hf", 0.7537, 0.7664, 0.4029], ["Dy", 0.5287, 0.1254, 0.1263], ["O", 0.913, 0.8089, 0.3493], ["Hf", 0.2256, 0.9488, 0.0234], ["Dy", 0.2453, 0.4538, 0.8437], ["Dy", 0.6982, 0.3961, 0.2842], ["O", 0.3988, 0.7941, 0.8357], ["Hf", 0.9524, 0.3003, 0.7354], ["Hf", 0.2913, 0.0562, 0.316], ["O", 0.6251, 0.1327, 0.5123], ["Dy", 0.2363, 0.6278, 0.1292], ["O", 0.0632, 0.3688, 0.8535], ["O", 0.5666, 0.5177, 0.2161], ["Hf", 0.976, 0.1187, 0.0127], ["Hf", 0.5054, 0.935, 0.8997], ["O", 0.538, 0.115, 0.9354], ["O", 0.8924, 0.6291, 0.7283], ["O", 0.0524, 0.563, 0.0998], ["O", 0.9715, 0.413, 0.5885], ["Hf", 0.9852, 0.7066, 0.9849], ["Dy", 0.3931, 0.4693, 0.6026], ["O", 0.1444, 0.1618, 0.3676], ["O", 0.7295, 0.4535, 0.6391], ["Dy", 0.9606, 0.6172, 0.266], ["O", 0.3064, 0.3205, 0.6952], ["Dy", 0.4609, 0.4102, 0.0658], ["Dy", 0.4999, 0.983, 0.515], ["O", 0.8265, 0.4775, 0.1695], ["Dy", 0.1794, 0.2997, 0.2299], ["Dy", 0.0135, 0.9708, 0.2989], ["Dy", 0.398, 0.1866, 0.8056], ["O", 0.5718, 0.7732, 0.0247], ["O", 0.3493, 0.314, 0.9389], ["O", 0.6833, 0.915, 0.4725], ["O", 0.9413, 0.9891, 0.1263], ["Dy", 0.7274, 0.5117, 0.8211], ["O", 0.1582, 0.6582, 0.3198], ["O", 0.3667, 0.1086, 0.4658], ["Hf", 0.5143, 0.8353, 0.1884], ["O", 0.6843, 0.9443, 0.8634], ["O", 0.9051, 0.8332, 0.8969], ["O", 0.8729, 0.7364, 0.1248], ["O", 0.1366, 0.8309, 0.7197], ["Dy", 0.7044, 0.6178, 0.104], ["O", 0.3503, 0.8449, 0.5513], ["O", 0.8485, 0.5803, 0.9563], ["O", 0.423, 0.9201, 0.3291], ["O", 0.0332, 0.2634, 0.0988], ["Hf", 0.3097, 0.9012, 0.7134], ["O", 0.2379, 0.059, 0.6815], ["O", 0.3839, 0.7071, 0.2439], ["Hf", 0.8509, 0.5613, 0.5599], ["O", 0.3286, 0.0028, 0.88], ["O", 0.0992, 0.6172, 0.8721], ["O", 0.9008, 0.0846, 0.4081], ["O", 0.5706, 0.2636, 0.7291], ["O", 0.8702, 0.9574, 0.6509]]}, "run_times": ["r²SCAN and HSE06 on the channel's crystal in our DFT code (8 atoms): 227 s on 16 vCPUs (AMD EPYC).", "melt, quench and vibrations of the glass with PET-MAD, 6 runs (100 atoms): 856 to 1,541 s each on 4 vCPUs (AMD EPYC, Intel Xeon).", "r²SCAN relaxation of the glass in our DFT code, 6 runs (100 atoms): 119 to 404 s each on 16 vCPUs (AMD EPYC, Intel Xeon).", "levels of the glass in our DFT code, once with HSE06 and twice with dielectric-dependent PBE0, 6 runs (100 atoms): 365 to 754 s each on 16 vCPUs (AMD EPYC).", "melt and quench of the insulator on the channel with PET-MAD, 10 runs (220 atoms): 492 to 1,207 s each on 16 vCPUs (AMD EPYC, Intel Xeon).", "r²SCAN relaxation of the stack in our DFT code, 10 runs (220 atoms): 220 to 451 s each on 16 vCPUs (AMD EPYC)."]}